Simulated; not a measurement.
{"material": "amorphous Ta₀.₆Si₀.₄O₁.₆₇N₀.₄₂ on GaN", "family": "amorphous insulators on GaN and silicon carbide", "design": {"channel": "GaN", "host": "Ta", "guest": "Si", "share": 0.4, "nitrogen": 0.2}, "what": "one periodic stack of amorphous Ta₀.₆Si₀.₄O₁.₆₇N₀.₄₂ and GaN(0001), with two interfaces", "formula": "Ga120Ta21H18N137O64Si14", "method": "Quenched from the melt with the learned potential PET-MAD, and partly relaxed in r²SCAN with the channel's inner planes held. The barriers use this stack's line-up, HSE06 edges for the channel, and dielectric-dependent PBE0 edges for the vibrating glass. The channel is two mirrored halves, whose backs are capped with hydrogen and face each other across a gap.", "check_against_measurements": {"summary": "Barriers for holes were compared with 18 photoemission values from three groups, mostly of simple oxides on GaN. A change of insulator within one group's values was 0.63 eV off, against 1.03 eV for predicting no change, but among the metal oxides alone it was hardly better than predicting no change. Barriers for electrons failed the same check (1.6 eV off, no better than no change), and oxynitrides, the interface's own dipole and the other properties are unchecked.", "properties": {"barrier for holes": {"bar": "missed, with an error in a change of 0.63 eV, where 0.5 was allowed and predicting no change gives 1.03", "least_change_taken_as_resolved": "0.65 eV"}}, "failed": {"barrier for electrons": "an error in a change of 1.63 eV, against a bar of 0.50 and 1.60 for predicting no change"}}, "caveats": ["The hybrid's gaps of these glasses can miss those of real films by about 2 eV either way. Silica's is 9.9 eV against a measured 8.9 (Afanas'ev and Stesmans, 2000), and MgO's barriers on GaN are 2.3 eV for holes and 0.1 for electrons, against a measured 1.2 and 2.8 (Supardan and colleagues, 2019)."], "caution": "Some of these results are doubtful; see the notes after them.", "against_photoemission": "This very pair wasn't compared. In the check's Ta₂O₅ on GaN, the insulator's conduction edge over the channel's valence edge is 0.78 eV above one group's measured value, and the barrier for holes is 0.44 eV above one group's measured value. Nitrogen moves the valence edge, and this design may miss by another amount.", "quench_ps": 13.8, "barriers_ev": {"electrons": 0.733, "holes": 1.028}, "r2scan_gap_at_one_k_point_ev": 1.49, "largest_force_left_ev_angstrom": 0.037, "structure_from_learned_potential": {"lattice_angstrom": [[9.567, 5.524, 0.0], [-9.567, 5.524, 0.0], [0.0, 0.0, 46.069]], "sites_fractional": [["Ga", 0.0002, 0.5008, 0.6084], ["Ga", 0.1673, 0.8379, 0.6097], ["Ga", 0.9994, 0.0038, 0.608], ["Ga", 0.1823, 0.345, 0.6122], ["Ga", 0.3319, 0.6711, 0.6082], ["Ga", 0.3306, 0.1681, 0.6087], ["Ga", 0.5052, 0.5065, 0.6053], ["Ga", 0.6678, 0.8361, 0.601], ["Ga", 0.5008, 0.0092, 0.6103], ["Ga", 0.6658, 0.3336, 0.6114], ["Ga", 0.8373, 0.6706, 0.6086], ["Ga", 0.8392, 0.1732, 0.6094], ["N", 0.1637, 0.6697, 0.5951], ["N", 0.3338, 0.0022, 0.5946], ["N", 0.1671, 0.1736, 0.5952], ["N", 0.3374, 0.5095, 0.594], ["N", 0.5015, 0.8402, 0.5957], ["N", 0.5012, 0.3343, 0.5952], ["N", 0.6751, 0.6737, 0.593], ["N", 0.8334, 0.0047, 0.5941], ["N", 0.6694, 0.1695, 0.5957], ["N", 0.831, 0.5001, 0.5957], ["N", 0.0019, 0.8373, 0.5949], ["N", 0.0106, 0.3382, 0.5959], ["Ga", 0.1654, 0.6671, 0.5528], ["Ga", 0.3331, 0.0001, 0.5527], ["Ga", 0.1674, 0.1688, 0.553], ["Ga", 0.3322, 0.5003, 0.5523], ["Ga", 0.4983, 0.8345, 0.5521], ["Ga", 0.5005, 0.3322, 0.5528], ["Ga", 0.6682, 0.6663, 0.5509], ["Ga", 0.8354, 0.0027, 0.5516], ["Ga", 0.6669, 0.1671, 0.5533], ["Ga", 0.8324, 0.4992, 0.5531], ["Ga", 0.0008, 0.8338, 0.5527], ["Ga", 0.0027, 0.3342, 0.5534], ["N", 0.0, 0.5, 0.5388], ["N", 0.1667, 0.8333, 0.5388], ["N", 0.0, 0.0, 0.5388], ["N", 0.1667, 0.3333, 0.5388], ["N", 0.3333, 0.6667, 0.5388], ["N", 0.3333, 0.1667, 0.5388], ["N", 0.5, 0.5, 0.5388], ["N", 0.6667, 0.8333, 0.5388], ["N", 0.5, 0.0, 0.5388], ["N", 0.6667, 0.3333, 0.5388], ["N", 0.8333, 0.6667, 0.5388], ["N", 0.8333, 0.1667, 0.5388], ["Ga", 0.0, 0.5, 0.4963], ["Ga", 0.1667, 0.8333, 0.4963], ["Ga", 0.0, 0.0, 0.4963], ["Ga", 0.1667, 0.3333, 0.4963], ["Ga", 0.3333, 0.6667, 0.4963], ["Ga", 0.3333, 0.1667, 0.4963], ["Ga", 0.5, 0.5, 0.4963], ["Ga", 0.6667, 0.8333, 0.4963], ["Ga", 0.5, 0.0, 0.4963], ["Ga", 0.6667, 0.3333, 0.4963], ["Ga", 0.8333, 0.6667, 0.4963], ["Ga", 0.8333, 0.1667, 0.4963], ["N", 0.1667, 0.6667, 0.4824], ["N", 0.3333, 1.0, 0.4824], ["N", 0.1667, 0.1667, 0.4824], ["N", 0.3333, 0.5, 0.4824], ["N", 0.5, 0.8333, 0.4824], ["N", 0.5, 0.3333, 0.4824], ["N", 0.6667, 0.6667, 0.4824], ["N", 0.8333, 1.0, 0.4824], ["N", 0.6667, 0.1667, 0.4824], ["N", 0.8333, 0.5, 0.4824], ["N", 0.0, 0.8333, 0.4824], ["N", 1.0, 0.3333, 0.4824], ["Ga", 0.1667, 0.6667, 0.4399], ["Ga", 0.3333, 1.0, 0.4399], ["Ga", 0.1667, 0.1667, 0.4399], ["Ga", 0.3333, 0.5, 0.4399], ["Ga", 0.5, 0.8333, 0.4399], ["Ga", 0.5, 0.3333, 0.4399], ["Ga", 0.6667, 0.6667, 0.4399], ["Ga", 0.8333, 1.0, 0.4399], ["Ga", 0.6667, 0.1667, 0.4399], ["Ga", 0.8333, 0.5, 0.4399], ["Ga", 0.0, 0.8333, 0.4399], ["Ga", 1.0, 0.3333, 0.4399], ["N", 0.0, 0.5, 0.426], ["N", 0.1667, 0.8333, 0.426], ["N", 0.0, 0.0, 0.426], ["N", 0.1667, 0.3333, 0.426], ["N", 0.3333, 0.6667, 0.426], ["N", 0.3333, 0.1667, 0.426], ["N", 0.5, 0.5, 0.426], ["N", 0.6667, 0.8333, 0.426], ["N", 0.5, 0.0, 0.426], ["N", 0.6667, 0.3333, 0.426], ["N", 0.8333, 0.6667, 0.426], ["N", 0.8333, 0.1667, 0.426], ["Ga", 0.0, 0.5, 0.3835], ["Ga", 0.1667, 0.8333, 0.3835], ["Ga", 0.0, 0.0, 0.3835], ["Ga", 0.1667, 0.3333, 0.3835], ["Ga", 0.3333, 0.6667, 0.3835], ["Ga", 0.3333, 0.1667, 0.3835], ["Ga", 0.5, 0.5, 0.3835], ["Ga", 0.6667, 0.8333, 0.3835], ["Ga", 0.5, 0.0, 0.3835], ["Ga", 0.6667, 0.3333, 0.3835], ["Ga", 0.8333, 0.6667, 0.3835], ["Ga", 0.8333, 0.1667, 0.3835], ["N", 0.1667, 0.6667, 0.3696], ["N", 0.3333, 1.0, 0.3696], ["N", 0.1667, 0.1667, 0.3696], ["N", 0.3333, 0.5, 0.3696], ["N", 0.5, 0.8333, 0.3696], ["N", 0.5, 0.3333, 0.3696], ["N", 0.6667, 0.6667, 0.3696], ["N", 0.8333, 1.0, 0.3696], ["N", 0.6667, 0.1667, 0.3696], ["N", 0.8333, 0.5, 0.3696], ["N", 0.0, 0.8333, 0.3696], ["N", 1.0, 0.3333, 0.3696], ["H", 0.3333, 1.0, 0.3475], ["H", 0.1667, 0.1667, 0.3475], ["H", 0.3333, 0.5, 0.3475], ["H", 0.5, 0.8333, 0.3475], ["H", 0.6667, 0.6667, 0.3475], ["H", 0.6667, 0.1667, 0.3475], ["H", 0.8333, 0.5, 0.3475], ["H", 0.0, 0.8333, 0.3475], ["H", 1.0, 0.3333, 0.3475], ["Ga", 0.0048, 0.5118, 0.9999], ["Ga", 0.1461, 0.804, 0.9977], ["Ga", 0.0007, 0.9993, 0.9982], ["Ga", 0.1667, 0.3323, 0.0016], ["Ga", 0.3344, 0.6642, 0.0011], ["Ga", 0.3289, 0.1618, 0.999], ["Ga", 0.5002, 0.4977, 0.002], ["Ga", 0.6714, 0.835, 0.0016], ["Ga", 0.5008, 0.0011, 0.9998], ["Ga", 0.6581, 0.3154, 0.0005], ["Ga", 0.834, 0.6611, 0.9952], ["Ga", 0.8384, 0.1706, 0.0014], ["N", 0.1753, 0.6651, 0.0172], ["N", 0.3236, 0.9878, 0.0104], ["N", 0.1645, 0.1638, 0.0141], ["N", 0.3365, 0.4982, 0.0153], ["N", 0.5027, 0.8346, 0.0135], ["N", 0.4973, 0.3285, 0.0134], ["N", 0.6686, 0.6635, 0.0134], ["N", 0.8379, 0.0028, 0.0138], ["N", 0.6681, 0.1584, 0.0162], ["N", 0.8213, 0.4888, 0.0127], ["N", 0.9943, 0.83, 0.0125], ["N", 0.0034, 0.3411, 0.014], ["Ga", 0.1677, 0.6669, 0.0576], ["Ga", 0.3311, 0.9971, 0.0548], ["Ga", 0.166, 0.1658, 0.0561], ["Ga", 0.3337, 0.5003, 0.0569], ["Ga", 0.5001, 0.8337, 0.0561], ["Ga", 0.4999, 0.3326, 0.0562], ["Ga", 0.6682, 0.6661, 0.0559], ["Ga", 0.8348, 0.0008, 0.0562], ["Ga", 0.6671, 0.1657, 0.0574], ["Ga", 0.8315, 0.499, 0.0553], ["Ga", 0.9989, 0.8326, 0.0551], ["Ga", 0.0008, 0.3356, 0.0562], ["N", 0.0, 0.5, 0.0703], ["N", 0.1667, 0.8333, 0.0703], ["N", 0.0, 0.0, 0.0703], ["N", 0.1667, 0.3333, 0.0703], ["N", 0.3333, 0.6667, 0.0703], ["N", 0.3333, 0.1667, 0.0703], ["N", 0.5, 0.5, 0.0703], ["N", 0.6667, 0.8333, 0.0703], ["N", 0.5, 0.0, 0.0703], ["N", 0.6667, 0.3333, 0.0703], ["N", 0.8333, 0.6667, 0.0703], ["N", 0.8333, 0.1667, 0.0703], ["Ga", 0.0, 0.5, 0.1128], ["Ga", 0.1667, 0.8333, 0.1128], ["Ga", 0.0, 0.0, 0.1128], ["Ga", 0.1667, 0.3333, 0.1128], ["Ga", 0.3333, 0.6667, 0.1128], ["Ga", 0.3333, 0.1667, 0.1128], ["Ga", 0.5, 0.5, 0.1128], ["Ga", 0.6667, 0.8333, 0.1128], ["Ga", 0.5, 0.0, 0.1128], ["Ga", 0.6667, 0.3333, 0.1128], ["Ga", 0.8333, 0.6667, 0.1128], ["Ga", 0.8333, 0.1667, 0.1128], ["N", 0.1667, 0.6667, 0.1266], ["N", 0.3333, 1.0, 0.1266], ["N", 0.1667, 0.1667, 0.1266], ["N", 0.3333, 0.5, 0.1266], ["N", 0.5, 0.8333, 0.1266], ["N", 0.5, 0.3333, 0.1266], ["N", 0.6667, 0.6667, 0.1266], ["N", 0.8333, 1.0, 0.1266], ["N", 0.6667, 0.1667, 0.1266], ["N", 0.8333, 0.5, 0.1266], ["N", 0.0, 0.8333, 0.1266], ["N", 1.0, 0.3333, 0.1266], ["Ga", 0.1667, 0.6667, 0.1691], ["Ga", 0.3333, 1.0, 0.1691], ["Ga", 0.1667, 0.1667, 0.1691], ["Ga", 0.3333, 0.5, 0.1691], ["Ga", 0.5, 0.8333, 0.1691], ["Ga", 0.5, 0.3333, 0.1691], ["Ga", 0.6667, 0.6667, 0.1691], ["Ga", 0.8333, 1.0, 0.1691], ["Ga", 0.6667, 0.1667, 0.1691], ["Ga", 0.8333, 0.5, 0.1691], ["Ga", 0.0, 0.8333, 0.1691], ["Ga", 1.0, 0.3333, 0.1691], ["N", 0.0, 0.5, 0.183], ["N", 0.1667, 0.8333, 0.183], ["N", 0.0, 0.0, 0.183], ["N", 0.1667, 0.3333, 0.183], ["N", 0.3333, 0.6667, 0.183], ["N", 0.3333, 0.1667, 0.183], ["N", 0.5, 0.5, 0.183], ["N", 0.6667, 0.8333, 0.183], ["N", 0.5, 0.0, 0.183], ["N", 0.6667, 0.3333, 0.183], ["N", 0.8333, 0.6667, 0.183], ["N", 0.8333, 0.1667, 0.183], ["Ga", 0.0, 0.5, 0.2255], ["Ga", 0.1667, 0.8333, 0.2255], ["Ga", 0.0, 0.0, 0.2255], ["Ga", 0.1667, 0.3333, 0.2255], ["Ga", 0.3333, 0.6667, 0.2255], ["Ga", 0.3333, 0.1667, 0.2255], ["Ga", 0.5, 0.5, 0.2255], ["Ga", 0.6667, 0.8333, 0.2255], ["Ga", 0.5, 0.0, 0.2255], ["Ga", 0.6667, 0.3333, 0.2255], ["Ga", 0.8333, 0.6667, 0.2255], ["Ga", 0.8333, 0.1667, 0.2255], ["N", 0.1667, 0.6667, 0.2394], ["N", 0.3333, 1.0, 0.2394], ["N", 0.1667, 0.1667, 0.2394], ["N", 0.3333, 0.5, 0.2394], ["N", 0.5, 0.8333, 0.2394], ["N", 0.5, 0.3333, 0.2394], ["N", 0.6667, 0.6667, 0.2394], ["N", 0.8333, 1.0, 0.2394], ["N", 0.6667, 0.1667, 0.2394], ["N", 0.8333, 0.5, 0.2394], ["N", 0.0, 0.8333, 0.2394], ["N", 1.0, 0.3333, 0.2394], ["H", 0.3333, 1.0, 0.2615], ["H", 0.1667, 0.1667, 0.2615], ["H", 0.3333, 0.5, 0.2615], ["H", 0.5, 0.8333, 0.2615], ["H", 0.6667, 0.6667, 0.2615], ["H", 0.6667, 0.1667, 0.2615], ["H", 0.8333, 0.5, 0.2615], ["H", 0.0, 0.8333, 0.2615], ["H", 1.0, 0.3333, 0.2615], ["O", 0.8305, 0.6192, 0.7993], ["Ta", 0.8621, 0.6723, 0.6881], ["Ta", 0.0839, 0.1953, 0.8063], ["O", 0.8224, 0.4205, 0.9448], ["Ta", 0.4804, 0.2106, 0.6758], ["O", 0.0681, 0.2673, 0.7667], ["O", 0.0016, 0.4685, 0.7456], ["O", 0.0196, 0.1987, 0.8747], ["O", 0.4111, 0.6389, 0.8338], ["O", 0.2844, 0.5272, 0.7305], ["O", 0.2571, 0.3929, 0.6502], ["Ta", 0.1822, 0.6137, 0.7458], ["O", 0.8005, 0.8303, 0.7721], ["O", 0.1869, 0.8523, 0.8775], ["Ta", 0.3611, 0.2438, 0.8361], ["Si", 0.9142, 0.5935, 0.9433], ["Si", 0.4378, 0.4452, 0.895], ["N", 0.2135, 0.7943, 0.7613], ["O", 0.8586, 0.5058, 0.6966], ["Ta", 0.8866, 0.8168, 0.8087], ["O", 0.1077, 0.3565, 0.8232], ["O", 0.4533, 0.3246, 0.9111], ["O", 0.4703, 0.0174, 0.6505], ["O", 0.9417, 0.942, 0.9024], ["N", 0.227, 0.554, 0.7831], ["Si", 0.6122, 0.293, 0.7466], ["N", 0.3227, 0.0179, 0.6972], ["O", 0.1922, 0.3586, 0.9625], ["O", 0.5899, 0.8048, 0.7434], ["O", 0.5351, 0.5501, 0.6429], ["N", 0.9231, 0.0219, 0.8155], ["O", 0.4834, 0.5483, 0.7772], ["O", 0.3248, 0.7192, 0.6463], ["Ta", 0.1904, 0.8965, 0.726], ["O", 0.7429, 0.9163, 0.861], ["N", 0.0285, 0.84, 0.7021], ["O", 0.5232, 0.7576, 0.9182], ["O", 0.3187, 0.9928, 0.8092], ["O", 0.1729, 0.857, 0.6503], ["O", 0.4065, 0.1273, 0.856], ["Ta", 0.6436, 0.6783, 0.9373], ["O", 0.1926, 0.1263, 0.9126], ["Ta", 0.3369, 0.8507, 0.6726], ["Si", 0.3174, 0.4943, 0.9482], ["Si", 0.1992, 0.8426, 0.7954], ["N", 0.8983, 0.2469, 0.7048], ["N", 0.9894, 0.0065, 0.6484], ["O", 0.9446, 0.8406, 0.8489], ["Ta", 0.6368, 0.5308, 0.7949], ["O", 0.4148, 0.0822, 0.9201], ["N", 0.0308, 0.6488, 0.9709], ["O", 0.2171, 0.7344, 0.7078], ["Ta", 0.1133, 0.3746, 0.8915], ["O", 0.4526, 0.3641, 0.683], ["O", 0.4643, 0.1829, 0.7621], ["Si", 0.4121, 0.7796, 0.9364], ["N", 0.283, 0.2493, 0.7936], ["N", 0.8597, 0.1883, 0.6499], ["O", 0.0051, 0.0107, 0.9586], ["O", 0.1622, 0.1353, 0.8418], ["Ta", 0.5836, 0.8221, 0.8355], ["O", 0.5474, 0.3751, 0.8183], ["Si", 0.4103, 0.4693, 0.6661], ["Ta", 0.3031, 0.437, 0.7635], ["N", 0.6609, 0.3022, 0.6531], ["N", 0.3117, 0.1518, 0.6493], ["O", 0.9708, 0.3493, 0.9156], ["O", 0.8482, 0.6775, 0.6487], ["O", 0.6727, 0.6977, 0.8207], ["N", 0.482, 0.8991, 0.8528], ["O", 0.688, 0.1692, 0.9201], ["Ta", 0.8405, 0.3418, 0.6716], ["O", 0.9984, 0.6392, 0.9118], ["O", 0.5676, 0.1844, 0.9686], ["O", 0.3295, 0.3074, 0.7397], ["N", 0.2991, 0.4553, 0.9108], ["O", 0.7104, 0.679, 0.7036], ["O", 0.5904, 0.2579, 0.7119], ["Ta", 0.3297, 0.9243, 0.8489], ["O", 0.1233, 0.8857, 0.9318], ["O", 0.6209, 0.8987, 0.7976], ["O", 0.7984, 0.0599, 0.7554], ["O", 0.447, 0.5999, 0.6884], ["Si", 0.1487, 0.7848, 0.91], ["N", 0.2079, 0.7406, 0.8228], ["Ta", 0.9387, 0.9988, 0.8628], ["O", 0.6848, 0.8244, 0.9622], ["Si", 0.7066, 0.9032, 0.768], ["O", 0.094, 0.1292, 0.6959], ["O", 0.0616, 0.8594, 0.7948], ["O", 0.7586, 0.9294, 0.6889], ["Si", 0.3198, 0.1873, 0.7618], ["O", 0.384, 0.388, 0.8617], ["Si", 0.3458, 0.1807, 0.9272], ["Ta", 0.5923, 0.7697, 0.7038], ["O", 0.1398, 0.5122, 0.8655], ["O", 0.3267, 0.1921, 0.9608], ["Si", 0.5447, 0.0979, 0.939], ["O", 0.9755, 0.476, 0.6482], ["N", 0.3318, 0.6461, 0.9602], ["O", 0.7391, 0.2678, 0.7564], ["O", 0.5893, 0.5834, 0.8985], ["Si", 0.8324, 0.2824, 0.9368], ["Ta", 0.1478, 0.0216, 0.6707], ["Ta", 0.9197, 0.0957, 0.6776], ["O", 0.196, 0.0371, 0.7513], ["Si", 0.0594, 0.9905, 0.9283], ["O", 0.286, 0.7746, 0.9173], ["Ta", 0.898, 0.2564, 0.7453], ["Ta", 0.2235, 0.5748, 0.8255], ["N", 0.7929, 0.6458, 0.9508], ["O", 0.4834, 0.5219, 0.9575], ["O", 0.6462, 0.4454, 0.7586], ["O", 0.8545, 0.2021, 0.9626], ["O", 0.4929, 0.8615, 0.6933], ["O", 0.4913, 0.9389, 0.9529]]}, "structure_after_r2scan": {"lattice_angstrom": [[9.567, 5.524, 0.0], [-9.567, 5.524, 0.0], [0.0, 0.0, 46.069]], "sites_fractional": [["Ga", 0.9988, 0.4974, 0.6087], ["Ga", 0.1665, 0.8347, 0.6097], ["Ga", 0.9985, 0.0011, 0.6078], ["Ga", 0.1806, 0.3418, 0.6121], ["Ga", 0.3305, 0.6678, 0.6084], ["Ga", 0.3286, 0.1649, 0.6092], ["Ga", 0.5044, 0.5056, 0.6062], ["Ga", 0.6673, 0.8341, 0.6017], ["Ga", 0.4993, 0.0063, 0.6107], ["Ga", 0.665, 0.3307, 0.6115], ["Ga", 0.8368, 0.6681, 0.6088], ["Ga", 0.8379, 0.17, 0.6095], ["N", 0.1625, 0.6666, 0.5952], ["N", 0.333, 0.9999, 0.5947], ["N", 0.1662, 0.1711, 0.5951], ["N", 0.3367, 0.5071, 0.5941], ["N", 0.5004, 0.8378, 0.5961], ["N", 0.5, 0.3328, 0.5959], ["N", 0.6741, 0.6713, 0.5934], ["N", 0.8327, 0.0024, 0.594], ["N", 0.668, 0.1668, 0.5957], ["N", 0.8302, 0.4975, 0.5958], ["N", 0.0013, 0.8346, 0.5948], ["N", 0.0092, 0.3355, 0.5959], ["Ga", 0.1652, 0.6667, 0.5529], ["Ga", 0.333, 0.9999, 0.5529], ["Ga", 0.1673, 0.1685, 0.553], ["Ga", 0.3322, 0.5, 0.5524], ["Ga", 0.4982, 0.8344, 0.5524], ["Ga", 0.5003, 0.332, 0.5532], ["Ga", 0.6682, 0.6661, 0.5513], ["Ga", 0.835, 0.0023, 0.5517], ["Ga", 0.6667, 0.1667, 0.5534], ["Ga", 0.8324, 0.4988, 0.5532], ["Ga", 0.0006, 0.8333, 0.5527], ["Ga", 0.0025, 0.3339, 0.5535], ["N", 0.0, 0.5, 0.5388], ["N", 0.1667, 0.8333, 0.5388], ["N", 0.0, 0.0, 0.5388], ["N", 0.1667, 0.3333, 0.5388], ["N", 0.3333, 0.6667, 0.5388], ["N", 0.3333, 0.1667, 0.5388], ["N", 0.5, 0.5, 0.5388], ["N", 0.6667, 0.8333, 0.5388], ["N", 0.5, 0.0, 0.5388], ["N", 0.6667, 0.3333, 0.5388], ["N", 0.8333, 0.6667, 0.5388], ["N", 0.8333, 0.1667, 0.5388], ["Ga", 0.0, 0.5, 0.4963], ["Ga", 0.1667, 0.8333, 0.4963], ["Ga", 0.0, 0.0, 0.4963], ["Ga", 0.1667, 0.3333, 0.4963], ["Ga", 0.3333, 0.6667, 0.4963], ["Ga", 0.3333, 0.1667, 0.4963], ["Ga", 0.5, 0.5, 0.4963], ["Ga", 0.6667, 0.8333, 0.4963], ["Ga", 0.5, 0.0, 0.4963], ["Ga", 0.6667, 0.3333, 0.4963], ["Ga", 0.8333, 0.6667, 0.4963], ["Ga", 0.8333, 0.1667, 0.4963], ["N", 0.1667, 0.6667, 0.4824], ["N", 0.3333, 1.0, 0.4824], ["N", 0.1667, 0.1667, 0.4824], ["N", 0.3333, 0.5, 0.4824], ["N", 0.5, 0.8333, 0.4824], ["N", 0.5, 0.3333, 0.4824], ["N", 0.6667, 0.6667, 0.4824], ["N", 0.8333, 1.0, 0.4824], ["N", 0.6667, 0.1667, 0.4824], ["N", 0.8333, 0.5, 0.4824], ["N", 0.0, 0.8333, 0.4824], ["N", 1.0, 0.3333, 0.4824], ["Ga", 0.1667, 0.6667, 0.4399], ["Ga", 0.3333, 1.0, 0.4399], ["Ga", 0.1667, 0.1667, 0.4399], ["Ga", 0.3333, 0.5, 0.4399], ["Ga", 0.5, 0.8333, 0.4399], ["Ga", 0.5, 0.3333, 0.4399], ["Ga", 0.6667, 0.6667, 0.4399], ["Ga", 0.8333, 1.0, 0.4399], ["Ga", 0.6667, 0.1667, 0.4399], ["Ga", 0.8333, 0.5, 0.4399], ["Ga", 0.0, 0.8333, 0.4399], ["Ga", 1.0, 0.3333, 0.4399], ["N", 0.0, 0.5, 0.426], ["N", 0.1667, 0.8333, 0.426], ["N", 0.0, 0.0, 0.426], ["N", 0.1667, 0.3333, 0.426], ["N", 0.3333, 0.6667, 0.426], ["N", 0.3333, 0.1667, 0.426], ["N", 0.5, 0.5, 0.426], ["N", 0.6667, 0.8333, 0.426], ["N", 0.5, 0.0, 0.426], ["N", 0.6667, 0.3333, 0.426], ["N", 0.8333, 0.6667, 0.426], ["N", 0.8333, 0.1667, 0.426], ["Ga", 0.0, 0.5, 0.3835], ["Ga", 0.1667, 0.8333, 0.3835], ["Ga", 0.0, 0.0, 0.3835], ["Ga", 0.1667, 0.3333, 0.3835], ["Ga", 0.3333, 0.6667, 0.3835], ["Ga", 0.3333, 0.1667, 0.3835], ["Ga", 0.5, 0.5, 0.3835], ["Ga", 0.6667, 0.8333, 0.3835], ["Ga", 0.5, 0.0, 0.3835], ["Ga", 0.6667, 0.3333, 0.3835], ["Ga", 0.8333, 0.6667, 0.3835], ["Ga", 0.8333, 0.1667, 0.3835], ["N", 0.1667, 0.6667, 0.3696], ["N", 0.3333, 1.0, 0.3696], ["N", 0.1667, 0.1667, 0.3696], ["N", 0.3333, 0.5, 0.3696], ["N", 0.5, 0.8333, 0.3696], ["N", 0.5, 0.3333, 0.3696], ["N", 0.6667, 0.6667, 0.3696], ["N", 0.8333, 1.0, 0.3696], ["N", 0.6667, 0.1667, 0.3696], ["N", 0.8333, 0.5, 0.3696], ["N", 0.0, 0.8333, 0.3696], ["N", 1.0, 0.3333, 0.3696], ["H", 0.3333, 1.0, 0.3475], ["H", 0.1667, 0.1667, 0.3475], ["H", 0.3333, 0.5, 0.3475], ["H", 0.5, 0.8333, 0.3475], ["H", 0.6667, 0.6667, 0.3475], ["H", 0.6667, 0.1667, 0.3475], ["H", 0.8333, 0.5, 0.3475], ["H", 0.0, 0.8333, 0.3475], ["H", 1.0, 0.3333, 0.3475], ["Ga", 0.0029, 0.5133, 1.0], ["Ga", 0.1448, 0.8062, 0.9978], ["Ga", 0.0001, 0.0015, 0.9988], ["Ga", 0.1656, 0.3343, 0.0016], ["Ga", 0.3327, 0.6656, 0.0012], ["Ga", 0.3285, 0.1643, 0.9994], ["Ga", 0.4992, 0.5001, 0.0017], ["Ga", 0.6705, 0.8359, 0.002], ["Ga", 0.4983, 0.9987, 0.0003], ["Ga", 0.6561, 0.3172, 0.0005], ["Ga", 0.8339, 0.6627, 0.9952], ["Ga", 0.8365, 0.1721, 0.0015], ["N", 0.1732, 0.6665, 0.0171], ["N", 0.3234, 0.99, 0.0104], ["N", 0.164, 0.1661, 0.0142], ["N", 0.3357, 0.5002, 0.0152], ["N", 0.5014, 0.8344, 0.0138], ["N", 0.4963, 0.3312, 0.0135], ["N", 0.6683, 0.6648, 0.0133], ["N", 0.8367, 0.0045, 0.0138], ["N", 0.6649, 0.1586, 0.0158], ["N", 0.8202, 0.4898, 0.0128], ["N", 0.9934, 0.8319, 0.0127], ["N", 0.0019, 0.3421, 0.0139], ["Ga", 0.1675, 0.6669, 0.0576], ["Ga", 0.3308, 0.9973, 0.0549], ["Ga", 0.1659, 0.1662, 0.0562], ["Ga", 0.3336, 0.5003, 0.0569], ["Ga", 0.4999, 0.8335, 0.0563], ["Ga", 0.4998, 0.3333, 0.0562], ["Ga", 0.6681, 0.666, 0.0559], ["Ga", 0.8347, 0.0011, 0.0562], ["Ga", 0.6667, 0.1657, 0.0572], ["Ga", 0.8312, 0.4991, 0.0553], ["Ga", 0.9987, 0.8328, 0.0553], ["Ga", 0.0007, 0.3358, 0.0562], ["N", 0.0, 0.5, 0.0703], ["N", 0.1667, 0.8333, 0.0703], ["N", 0.0, 0.0, 0.0703], ["N", 0.1667, 0.3333, 0.0703], ["N", 0.3333, 0.6667, 0.0703], ["N", 0.3333, 0.1667, 0.0703], ["N", 0.5, 0.5, 0.0703], ["N", 0.6667, 0.8333, 0.0703], ["N", 0.5, 0.0, 0.0703], ["N", 0.6667, 0.3333, 0.0703], ["N", 0.8333, 0.6667, 0.0703], ["N", 0.8333, 0.1667, 0.0703], ["Ga", 0.0, 0.5, 0.1128], ["Ga", 0.1667, 0.8333, 0.1128], ["Ga", 0.0, 0.0, 0.1128], ["Ga", 0.1667, 0.3333, 0.1128], ["Ga", 0.3333, 0.6667, 0.1128], ["Ga", 0.3333, 0.1667, 0.1128], ["Ga", 0.5, 0.5, 0.1128], ["Ga", 0.6667, 0.8333, 0.1128], ["Ga", 0.5, 0.0, 0.1128], ["Ga", 0.6667, 0.3333, 0.1128], ["Ga", 0.8333, 0.6667, 0.1128], ["Ga", 0.8333, 0.1667, 0.1128], ["N", 0.1667, 0.6667, 0.1266], ["N", 0.3333, 1.0, 0.1266], ["N", 0.1667, 0.1667, 0.1266], ["N", 0.3333, 0.5, 0.1266], ["N", 0.5, 0.8333, 0.1266], ["N", 0.5, 0.3333, 0.1266], ["N", 0.6667, 0.6667, 0.1266], ["N", 0.8333, 1.0, 0.1266], ["N", 0.6667, 0.1667, 0.1266], ["N", 0.8333, 0.5, 0.1266], ["N", 0.0, 0.8333, 0.1266], ["N", 1.0, 0.3333, 0.1266], ["Ga", 0.1667, 0.6667, 0.1691], ["Ga", 0.3333, 1.0, 0.1691], ["Ga", 0.1667, 0.1667, 0.1691], ["Ga", 0.3333, 0.5, 0.1691], ["Ga", 0.5, 0.8333, 0.1691], ["Ga", 0.5, 0.3333, 0.1691], ["Ga", 0.6667, 0.6667, 0.1691], ["Ga", 0.8333, 1.0, 0.1691], ["Ga", 0.6667, 0.1667, 0.1691], ["Ga", 0.8333, 0.5, 0.1691], ["Ga", 0.0, 0.8333, 0.1691], ["Ga", 1.0, 0.3333, 0.1691], ["N", 0.0, 0.5, 0.183], ["N", 0.1667, 0.8333, 0.183], ["N", 0.0, 0.0, 0.183], ["N", 0.1667, 0.3333, 0.183], ["N", 0.3333, 0.6667, 0.183], ["N", 0.3333, 0.1667, 0.183], ["N", 0.5, 0.5, 0.183], ["N", 0.6667, 0.8333, 0.183], ["N", 0.5, 0.0, 0.183], ["N", 0.6667, 0.3333, 0.183], ["N", 0.8333, 0.6667, 0.183], ["N", 0.8333, 0.1667, 0.183], ["Ga", 0.0, 0.5, 0.2255], ["Ga", 0.1667, 0.8333, 0.2255], ["Ga", 0.0, 0.0, 0.2255], ["Ga", 0.1667, 0.3333, 0.2255], ["Ga", 0.3333, 0.6667, 0.2255], ["Ga", 0.3333, 0.1667, 0.2255], ["Ga", 0.5, 0.5, 0.2255], ["Ga", 0.6667, 0.8333, 0.2255], ["Ga", 0.5, 0.0, 0.2255], ["Ga", 0.6667, 0.3333, 0.2255], ["Ga", 0.8333, 0.6667, 0.2255], ["Ga", 0.8333, 0.1667, 0.2255], ["N", 0.1667, 0.6667, 0.2394], ["N", 0.3333, 1.0, 0.2394], ["N", 0.1667, 0.1667, 0.2394], ["N", 0.3333, 0.5, 0.2394], ["N", 0.5, 0.8333, 0.2394], ["N", 0.5, 0.3333, 0.2394], ["N", 0.6667, 0.6667, 0.2394], ["N", 0.8333, 1.0, 0.2394], ["N", 0.6667, 0.1667, 0.2394], ["N", 0.8333, 0.5, 0.2394], ["N", 0.0, 0.8333, 0.2394], ["N", 1.0, 0.3333, 0.2394], ["H", 0.3333, 1.0, 0.2615], ["H", 0.1667, 0.1667, 0.2615], ["H", 0.3333, 0.5, 0.2615], ["H", 0.5, 0.8333, 0.2615], ["H", 0.6667, 0.6667, 0.2615], ["H", 0.6667, 0.1667, 0.2615], ["H", 0.8333, 0.5, 0.2615], ["H", 0.0, 0.8333, 0.2615], ["H", 1.0, 0.3333, 0.2615], ["O", 0.816, 0.6078, 0.8009], ["Ta", 0.8523, 0.6569, 0.6882], ["Ta", 0.0675, 0.1824, 0.8069], ["O", 0.821, 0.4255, 0.9442], ["Ta", 0.4721, 0.1948, 0.6754], ["O", 0.0554, 0.2521, 0.7664], ["O", 0.9811, 0.4488, 0.7469], ["O", 0.0075, 0.1904, 0.8744], ["O", 0.3928, 0.6259, 0.8341], ["O", 0.2561, 0.5024, 0.7294], ["O", 0.2518, 0.3821, 0.6503], ["Ta", 0.162, 0.5942, 0.7461], ["O", 0.7823, 0.8113, 0.7732], ["O", 0.1792, 0.852, 0.8766], ["Ta", 0.3502, 0.2405, 0.8359], ["Si", 0.9125, 0.598, 0.9431], ["Si", 0.4312, 0.4468, 0.895], ["N", 0.1856, 0.7725, 0.7611], ["O", 0.8529, 0.4928, 0.6969], ["Ta", 0.8695, 0.8033, 0.8105], ["O", 0.0866, 0.3449, 0.8223], ["O", 0.4488, 0.3282, 0.9115], ["O", 0.4653, 0.0095, 0.651], ["O", 0.9317, 0.9429, 0.9034], ["N", 0.2164, 0.5422, 0.7823], ["Si", 0.5999, 0.2777, 0.7466], ["N", 0.316, 0.0067, 0.6976], ["O", 0.1895, 0.3658, 0.9627], ["O", 0.5763, 0.7896, 0.7429], ["O", 0.5283, 0.553, 0.6438], ["N", 0.904, 0.0108, 0.8169], ["O", 0.4676, 0.5328, 0.7755], ["O", 0.3176, 0.7063, 0.6467], ["Ta", 0.1799, 0.8827, 0.7258], ["O", 0.7191, 0.9024, 0.8625], ["N", 0.0183, 0.8259, 0.7019], ["O", 0.5212, 0.7653, 0.9181], ["O", 0.3058, 0.9763, 0.8071], ["O", 0.1676, 0.8465, 0.6502], ["O", 0.3954, 0.121, 0.8541], ["Ta", 0.6414, 0.6835, 0.9365], ["O", 0.1862, 0.1318, 0.9131], ["Ta", 0.3319, 0.8382, 0.6731], ["Si", 0.3149, 0.5005, 0.9481], ["Si", 0.1788, 0.8263, 0.795], ["N", 0.8857, 0.2301, 0.7048], ["N", 0.9819, 0.9954, 0.6481], ["O", 0.9226, 0.8303, 0.8507], ["Ta", 0.6239, 0.5213, 0.7933], ["O", 0.4086, 0.086, 0.9206], ["N", 0.0264, 0.6512, 0.9712], ["O", 0.2143, 0.7274, 0.7079], ["Ta", 0.1057, 0.366, 0.8919], ["O", 0.4496, 0.353, 0.6816], ["O", 0.452, 0.1717, 0.7625], ["Si", 0.4106, 0.7871, 0.9366], ["N", 0.268, 0.2383, 0.7931], ["N", 0.8522, 0.1763, 0.65], ["O", 0.0007, 0.0117, 0.9591], ["O", 0.1521, 0.1309, 0.841], ["Ta", 0.5654, 0.8077, 0.835], ["O", 0.5336, 0.3692, 0.8173], ["Si", 0.4041, 0.4593, 0.6665], ["Ta", 0.2856, 0.4189, 0.762], ["N", 0.6562, 0.2926, 0.6531], ["N", 0.3034, 0.1389, 0.6496], ["O", 0.9664, 0.3477, 0.9157], ["O", 0.8414, 0.6682, 0.6488], ["O", 0.6553, 0.6857, 0.8212], ["N", 0.4698, 0.8933, 0.8513], ["O", 0.6829, 0.1725, 0.9197], ["Ta", 0.8332, 0.3301, 0.6713], ["O", 0.9982, 0.6426, 0.9118], ["O", 0.5698, 0.2002, 0.9675], ["O", 0.3159, 0.2902, 0.7389], ["N", 0.2941, 0.4576, 0.9109], ["O", 0.7012, 0.6616, 0.7047], ["O", 0.5796, 0.2445, 0.7119], ["Ta", 0.3175, 0.9175, 0.8472], ["O", 0.1187, 0.8899, 0.9311], ["O", 0.6025, 0.8827, 0.797], ["O", 0.7876, 0.0425, 0.7557], ["O", 0.4345, 0.5807, 0.6907], ["Si", 0.1462, 0.7895, 0.9096], ["N", 0.1876, 0.7251, 0.8225], ["Ta", 0.9131, 0.988, 0.8637], ["O", 0.6767, 0.8233, 0.9625], ["Si", 0.6909, 0.8863, 0.768], ["O", 0.0829, 0.1123, 0.696], ["O", 0.0457, 0.8506, 0.7968], ["O", 0.7533, 0.9126, 0.6884], ["Si", 0.3061, 0.1734, 0.7619], ["O", 0.3723, 0.3826, 0.862], ["Si", 0.3404, 0.1849, 0.9277], ["Ta", 0.5851, 0.7529, 0.7037], ["O", 0.1311, 0.5016, 0.8655], ["O", 0.3209, 0.1957, 0.9613], ["Si", 0.541, 0.1055, 0.9393], ["O", 0.969, 0.465, 0.6482], ["N", 0.3295, 0.6526, 0.9602], ["O", 0.7212, 0.2448, 0.7569], ["O", 0.5812, 0.5864, 0.8977], ["Si", 0.8263, 0.2851, 0.9366], ["Ta", 0.1367, 0.0067, 0.6701], ["Ta", 0.9103, 0.083, 0.6782], ["O", 0.1841, 0.021, 0.7517], ["Si", 0.0536, 0.9937, 0.9285], ["O", 0.286, 0.7849, 0.9173], ["Ta", 0.8831, 0.239, 0.7456], ["Ta", 0.2058, 0.562, 0.8253], ["N", 0.7907, 0.6509, 0.9503], ["O", 0.4811, 0.5279, 0.9573], ["O", 0.6395, 0.4326, 0.7583], ["O", 0.8482, 0.206, 0.9628], ["O", 0.4902, 0.8491, 0.6919], ["O", 0.4888, 0.9466, 0.9537]]}, "definitions": "The barrier for holes is the channel's valence edge less the insulator's, and that for electrons is the insulator's conduction edge less the channel's. By our own rule, the glass's valence edge passes over one filled level for every 20 anions, which in oxides usually puts it 0.2 to 0.7 eV under the highest, and with nitrogen can put it further. Its conduction edge passes over up to as many empty levels that are spread over fewer than ten atoms.", "notes_on_the_results": {"known_limit": "Against 12 measured cases on GaN and SiC, ten of this method's conduction edges were within about 0.8 eV, as often high as low. MgO's was about 3 eV too low, and that of an oxide of Al and Ti 1.5 eV too high. So a change in the barrier for electrons between insulators was no better than predicting none. "}, "run_times": ["r²SCAN and HSE06 on the channel's crystal (4 atoms): 11 s on 16 vCPUs (Intel Xeon).", "melt, quench and vibrations of the glass with PET-MAD, 6 runs (108 atoms): 2,332 to 2,418 s each on 4 vCPUs (AMD EPYC).", "r²SCAN relaxation of the glass in the DFT code, 6 runs (108 atoms): 131 to 541 s each on 16 vCPUs (AMD EPYC).", "levels of the glass in the DFT code, once with HSE06 and twice with dielectric-dependent PBE0, 6 runs (108 atoms): 228 to 538 s each on 16 vCPUs (AMD EPYC, Intel Xeon).", "melt and quench of the insulator on the channel with PET-MAD, 10 runs (284 atoms): 704 to 1,969 s each on 16 vCPUs (AMD EPYC, Intel Xeon).", "r²SCAN relaxation of the stack in the DFT code, 10 runs (374 atoms): 364 to 1,286 s each on 16 vCPUs (AMD EPYC, Intel Xeon)."]}